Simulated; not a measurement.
{"property": "core-level binding energies and their shifts (XPS)", "surface": "α-cristobalite SiO₂(101) with 4.9 single silanols per nm²", "species": "What this step leaves on the surface.", "step": "Oxidant's insertion, on α-cristobalite SiO₂(101) with 4.9 single silanols per nm²: first HfCp(NMe₂)₃ binds at O–H and loses NMe₂ as HNMe₂; and in this step O₃ enters a C–H bond of the grafted group's NMe₂", "equation": "O–Hf(C₅H₅)(NMe₂)₂* + O₃ → O–Hf(C₅H₅)(NMe₂)(NMeCH₂–OOOH)*", "notation": "A star marks what is bound to the surface. The atoms before a grafted atom count the surface's hydrogens that its ligands have taken, and it may be bonded to more. Cp is cyclopentadienyl and NMe₂ is dimethylamido.", "molecules": ["HfCp(NMe₂)₃, (cyclopentadienyl)tris(dimethylamido)hafnium", "O₃, ozone"], "structure_from": "r²SCAN+rVV10 in our DFT code relaxed it, after a search with a learned potential. In that functional the step's energy is -2.72 eV, where a negative one is downhill. That doesn't show that the step occurs, and the product may have lower forms.", "series": ["Core levels after a step on several surfaces: first HfCp(NMe₂)₃ binds at X–H and loses NMe₂ as HNMe₂; and in this step O₃ enters a C–H bond of the grafted group's NMe₂, changing the surface", "Core levels after a step on α-cristobalite SiO₂(101) with 4.9 single silanols per nm²: first M(C₅H₅)(NMe₂)₃ binds at O–H and loses NMe₂ as HNMe₂; and in this step O₃ enters a C–H bond of the grafted group's NMe₂, changing the central atom M", "Core levels after a step on α-cristobalite SiO₂(101) with 4.9 single silanols per nm²: first a precursor of Hf binds at O–H and loses NMe₂ as HNMe₂; and in this step O₃ enters a C–H bond of the grafted group's NMe₂, changing the rest of the precursor"], "slab": "The slab was cut from the bulk crystal, with two sheets of tetrahedra. Its lowest layers are held at the bulk's places, and their cut bonds are capped with H. Its top was annealed with the learned potential PET-MAD-S 1.6, and r²SCAN+rVV10 then chose among several forms. Here its cell has 67 O, 32 Si, 32 H, Hf, 9 C and 2 N in all, on 1.63 nm², which makes 0.61 of the added species per nm².", "definition": "A binding energy is the energy that takes one electron out of that atom's core shell, with the other electrons relaxed and the nuclei held, as in the main line of an X-ray photoelectron spectrum (XPS). It counts from the clean face's vacuum level, with the substrate's own lines held where they are on the clean face, as spectra are aligned in practice. A measured spectrum counts from the sample's Fermi level, and so lies several eV lower, so it's the distances between the lines here, the substrate's included, that compare with one. A shift is this line less the other, so that a positive one is a higher binding energy. Its initial-state part is the change in the depth of the shell's Kohn–Sham level without a hole, and its final-state part is the rest, which is negative where the hole is better screened. Satellites, multiplets and vibrations are left out.", "method": "Plane-wave PAW DFT in VASP 6.6.1, in r²SCAN, HSE06 and PBEsol, all on that one structure, with a cutoff of 450 eV, real-space projectors, Gaussian smearing of 0.05 eV, the Γ point, and the Coulomb kernel cut off across the vacuum. The PAW files are O, Si_GW, H, Hf_sv_GW, C and N_GW. Each energy is the difference of two self-consistent total energies, with and without the hole (ΔSCF). The hole is spherical and has no spin, and the rest of the core is frozen. The runs have no spin. The electron leaves the slab. Our own classical correction turns the thin slab, with a hole in every cell, into a thick solid with one hole. It treats the hole as a charge in a layered dielectric (after Komsa and Pasquarello, Phys. Rev. Lett. 110, 095505, 2013), whose permittivity is the slab's own answer to a field in r²SCAN. With a hole the bands' fillings are held, with few or no empty bands, so VASP's warnings of too few bands and of their order are expected. The energy is minimised until a step gains under 3 meV, or for at most 16 steps (twice, if those still gain over 30), in PBEsol from the ground state's orbitals, and then in each other functional from the last one's. That aims at the state which grows out of the ground state, though where the hole pulls an empty level down, electrons can drift into it. Charges are Bader's, from critic2, and count the hole's own. They're only a rough guide to a shift, since a hole makes its atom's basin swell, and the border between two atoms of one element moves easily. So a species' gain of Bader electrons overstates what the hole draws from the slab, most of all where its atom is bonded to the surface. A bond here is a distance within about 0.4 Å of the sum of two covalent radii.", "scale": "The calculation gives only differences, so each functional is made to match one measured line of each element, which no shift depends on: Hf 4f7/2 at 14.2 eV from the Fermi level in hafnium (as given by the X-Ray Data Booklet), with HSE06 made to match r²SCAN on HfCl4 gas instead; O 1s at 539.9 eV in H2O gas (as given by Ozaki et al., 2016); N 1s at 405.52 eV in NH3 gas (as given by Jana and Herbert, 2023); C 1s at 290.84 eV in CH4 gas (as given by Wang and Chong, 2025); Si 2p3/2 at 107.1 eV in SiH4 gas (our estimate from the 107.3 eV that Ozaki et al., 2016 give for Si 2p, which we take for the doublet's centre). ", "known_errors": "Our lab check was on OH, water and small molecules on oxides, half of them on TiO₂. r²SCAN missed 14 measured shifts between two lines of one element in one sample by 0.30 eV on average, or 11% of their mean size (HSE06 by 0.31 eV and PBEsol by 0.29 eV), and by 1.1 at most, and had the right sign in 14 of the 14 of 0.2 eV or more. It missed 4 distances between lines of unlike elements by 0.34 eV on average, or 0.16% (HSE06 by 0.26 eV and PBEsol by 0.53 eV), and by 0.5 at most. That met our own marks. It had no case like this one, with such a species on this sort of substrate, so these values' errors may be larger. A transition metal's own line in a compound is less sure: r²SCAN missed 6 measured shifts of Ti, Cr, Fe and Co between gases by 0.45 eV on average, or 18% (HSE06 by 0.30 eV). The scale of Hf is set in a metallic crystal, and carries over to other materials less well. On such scales r²SCAN's binding energies of gases were off from measurements by -0.1 to +0.1 eV for Sn, -1.2 to -0.3 eV for Ti, -1.1 to -0.3 eV for Cr, +0.3 to +0.4 eV for Fe and +0.2 to +0.9 eV for Co (at most 0.3%), and no other element was tested. A distance between such a line and another element's has that error too, and shifts between like compounds should be surer. On the molecules by which we chose the PAW files, r²SCAN's shifts differed on average from those of all-electron PySCF, whose whole core relaxes, by 0.04 eV for Hf (2%; 3 molecules; 0.25 eV in the final-state part alone), 0.03 eV for O (2%; 8 molecules; 0.05 eV in the final-state part alone), 0.04 eV for N (1%; 8 molecules; 0.02 eV in the final-state part alone), 0.05 eV for C (1%; 10 molecules; 0.03 eV in the final-state part alone) and 0.18 eV for Si (7%; 6 molecules; 0.11 eV in the final-state part alone). In tests on a few insulators and semiconductors, a line moved by 0.03 eV on average and 0.16 at most with the holes twice as far apart, at the same coverage (21 holes, in PBEsol); by 0.03 eV on average and 0.10 at most with a thicker slab (9 holes, in PBEsol); by 0.01 eV on average and 0.08 at most with a finer k-mesh (15 holes, in PBEsol); by 0.03 eV on average and 0.13 at most with a cutoff of 600 eV and exact projectors (9 holes, in r²SCAN). Between our thin slabs of one compound, the distance of the substrate's own lines from each other varies by up to about 0.4 eV (0.7 in SrTiO₃). No shift of a surface species from a free molecule was checked against measurements, and such a one also has the error of the face's vacuum level. The lines are for this coverage, and include the field of the species in the other cells. In three PBEsol tests outside metals, a quarter of the coverage moved a line by 0.14 to 0.37 eV, or 14 to 27% of the species' change to the vacuum level. A line also depends on its structure: bonds 0.02 Å shorter moved one molecule's Hf 4f by 0.22 eV.", "substrate": {"about": "Its own lines are of a hole on one atom near the clean slab's middle, which is only 4 Å under its outermost atoms, moved by their initial-state shifts to the mean of that element's atoms there.", "binding_energy_eV": {"Si 2p3/2": {"r²SCAN": 108.64, "HSE06": 108.69, "PBEsol": 108.4}, "O 1s": {"r²SCAN": 537.97, "HSE06": 537.95, "PBEsol": 537.94}}, "electronic_permittivity_in_the_slab's_middle_in_r²SCAN": 2.2, "change_of_the_vacuum_level_from_the_clean_face's_in_r²SCAN_eV": -0.7}, "lines": [{"line": "Hf 4f7/2", "atom": "Hf1", "which_is": "Hf in C9H17HfN2O3, bonded to 2 N and 5 C, and to O of the surface", "atoms_like_it_with_itself": 1, "bond_lengths_ang": {"N": [2.04, 2.1], "C": [2.47, 2.48, 2.51, 2.52, 2.53], "surface O": [1.97]}, "height_over_the_clean_face's_outermost_heavy_atom_ang": 1.7, "binding_energy_eV": {"r²SCAN": 21.63, "HSE06": 21.59, "PBEsol": 21.32}, "shifts": [{"from": "free HfCp(NMe2)3's Hf bonded to 3 N and 5 C", "eV": {"r²SCAN": 1.19, "HSE06": 1.21, "PBEsol": 1.15}, "initial-state_part_in_r²SCAN_eV": 1.62, "final-state_part_in_r²SCAN_eV": -0.43}], "in_r²SCAN": {"bader_charge_without_and_with_the_hole_e": [2.37, 2.35], "species'_gain_of_bader_electrons_with_the_hole": 0.21, "correction_for_the_hole's_images_already_included_eV": 2.25}}, {"line": "O 1s", "atom": "O2", "which_is": "O in C9H17HfN2O3, bonded to 2 O", "atoms_like_it_with_itself": 1, "bond_lengths_ang": {"O": [1.43, 1.44]}, "height_over_the_clean_face's_outermost_heavy_atom_ang": 1.1, "doubt": "Its energy was slow to settle, probably as electrons drifted into a level that the hole pulls down. So every functional's value may include some or all of that transfer, and a measured line may be split, or lie higher. ", "binding_energy_eV": {"r²SCAN": 540.7, "HSE06": 540.86, "PBEsol": 540.76}, "shifts": [{"from": "the substrate's own line", "eV": {"r²SCAN": 2.73, "HSE06": 2.91, "PBEsol": 2.81}, "initial-state_part_in_r²SCAN_eV": 3.18, "final-state_part_in_r²SCAN_eV": -0.45}, {"from": "free O3's O bonded to 2 O", "eV": {"r²SCAN": -6.6, "HSE06": -6.66, "PBEsol": -6.5}, "initial-state_part_in_r²SCAN_eV": -4.41, "final-state_part_in_r²SCAN_eV": -2.19}], "in_r²SCAN": {"bader_charge_without_and_with_the_hole_e": [-0.07, 0.02], "species'_gain_of_bader_electrons_with_the_hole": 0.09, "correction_for_the_hole's_images_already_included_eV": 2.23}}, {"line": "N 1s", "atom": "N3", "which_is": "N in C9H17HfN2O3, bonded to 2 C and Hf", "atoms_like_it_with_itself": 2, "bond_lengths_ang": {"C": [1.46, 1.46], "Hf": [2.1]}, "hydrogen_bonds": ["accepted from O, 1.66 Å from the H"], "height_over_the_clean_face's_outermost_heavy_atom_ang": 2.0, "binding_energy_eV": {"r²SCAN": 403.66, "HSE06": 403.72, "PBEsol": 403.83}, "shifts": [{"from": "free HfCp(NMe2)3's N bonded to 2 C and Hf (the mean of 3 such atoms, at 402.88 eV in r²SCAN, which lie from 402.71 to 402.98)", "eV": {"r²SCAN": 0.79, "HSE06": 0.85, "PBEsol": 0.75}, "initial-state_part_in_r²SCAN_eV": 1.27, "final-state_part_in_r²SCAN_eV": -0.48}], "in_r²SCAN": {"bader_charge_without_and_with_the_hole_e": [-1.29, -1.21], "species'_gain_of_bader_electrons_with_the_hole": 0.15, "range_of_the_like_atoms'_initial-state_shifts_from_this_one_eV": [0.0, 0.07], "correction_for_the_hole's_images_already_included_eV": 2.26}}, {"line": "C 1s", "atom": "C4", "which_is": "C in C9H17HfN2O3, bonded to 3 H and N", "atoms_like_it_with_itself": 3, "bond_lengths_ang": {"H": [1.09, 1.1, 1.1], "N": [1.46]}, "height_over_the_clean_face's_outermost_heavy_atom_ang": 3.1, "binding_energy_eV": {"r²SCAN": 291.27, "HSE06": 291.3, "PBEsol": 291.21}, "shifts": [{"from": "free HfCp(NMe2)3's C bonded to 3 H and N", "eV": {"r²SCAN": 0.52, "HSE06": 0.53, "PBEsol": 0.48}, "initial-state_part_in_r²SCAN_eV": 0.97, "final-state_part_in_r²SCAN_eV": -0.45}], "in_r²SCAN": {"bader_charge_without_and_with_the_hole_e": [0.35, -0.78], "species'_gain_of_bader_electrons_with_the_hole": 0.1, "range_of_the_like_atoms'_initial-state_shifts_from_this_one_eV": [-0.11, 0.07], "correction_for_the_hole's_images_already_included_eV": 2.32}}, {"line": "O 1s", "atom": "O5", "which_is": "O in C9H17HfN2O3, bonded to O and C", "atoms_like_it_with_itself": 1, "bond_lengths_ang": {"O": [1.43], "C": [1.47]}, "hydrogen_bonds": ["accepted from O, 1.87 Å from the H"], "height_over_the_clean_face's_outermost_heavy_atom_ang": 1.6, "doubt": "Its energy was slow to settle, probably as electrons drifted into a level that the hole pulls down. So every functional's value may include some or all of that transfer, and a measured line may be split, or lie higher. ", "binding_energy_eV": {"r²SCAN": 539.19, "HSE06": 539.31, "PBEsol": 539.21}, "shifts": [{"from": "the substrate's own line", "eV": {"r²SCAN": 1.21, "HSE06": 1.36, "PBEsol": 1.27}, "initial-state_part_in_r²SCAN_eV": 1.97, "final-state_part_in_r²SCAN_eV": -0.76}, {"from": "free O3's O bonded to O", "eV": {"r²SCAN": -2.56, "HSE06": -2.44, "PBEsol": -2.56}, "initial-state_part_in_r²SCAN_eV": -0.62, "final-state_part_in_r²SCAN_eV": -1.94}], "in_r²SCAN": {"bader_charge_without_and_with_the_hole_e": [-0.56, -0.32], "species'_gain_of_bader_electrons_with_the_hole": 0.1, "correction_for_the_hole's_images_already_included_eV": 2.23}}, {"line": "O 1s", "atom": "O6", "which_is": "O in C9H17HfN2O3, bonded to H and O", "atoms_like_it_with_itself": 1, "bond_lengths_ang": {"H": [0.98], "O": [1.44]}, "hydrogen_bonds": ["donated to O, 1.79 Å from the H"], "height_over_the_clean_face's_outermost_heavy_atom_ang": 2.0, "doubt": "Its energy was slow to settle, probably as electrons drifted into a level that the hole pulls down. So every functional's value may include some or all of that transfer, and a measured line may be split, or lie higher. ", "binding_energy_eV": {"r²SCAN": 539.11, "HSE06": 539.25, "PBEsol": 539.04}, "shifts": [{"from": "the substrate's own line", "eV": {"r²SCAN": 1.14, "HSE06": 1.29, "PBEsol": 1.1}, "initial-state_part_in_r²SCAN_eV": 1.39, "final-state_part_in_r²SCAN_eV": -0.25}, {"from": "free O3's O bonded to O", "eV": {"r²SCAN": -2.64, "HSE06": -2.51, "PBEsol": -2.73}, "initial-state_part_in_r²SCAN_eV": -1.19, "final-state_part_in_r²SCAN_eV": -1.45}], "in_r²SCAN": {"bader_charge_without_and_with_the_hole_e": [-0.64, -0.43], "species'_gain_of_bader_electrons_with_the_hole": 0.1, "correction_for_the_hole's_images_already_included_eV": 2.22}}, {"line": "C 1s", "atom": "C7", "which_is": "C in C9H17HfN2O3, bonded to H, 2 C and Hf", "atoms_like_it_with_itself": 5, "bond_lengths_ang": {"H": [1.08], "C": [1.41, 1.42], "Hf": [2.48]}, "height_over_the_clean_face's_outermost_heavy_atom_ang": 2.7, "binding_energy_eV": {"r²SCAN": 290.24, "HSE06": 290.36, "PBEsol": 290.28}, "shifts": [{"from": "free HfCp(NMe2)3's C bonded to H, 2 C and Hf", "eV": {"r²SCAN": 0.31, "HSE06": 0.33, "PBEsol": 0.3}, "initial-state_part_in_r²SCAN_eV": 0.82, "final-state_part_in_r²SCAN_eV": -0.51}], "in_r²SCAN": {"bader_charge_without_and_with_the_hole_e": [-0.24, -1.28], "species'_gain_of_bader_electrons_with_the_hole": 0.11, "range_of_the_like_atoms'_initial-state_shifts_from_this_one_eV": [-0.13, 0.09], "correction_for_the_hole's_images_already_included_eV": 2.3}}, {"line": "C 1s", "atom": "C8", "which_is": "C in C9H17HfN2O3, bonded to 2 H, N and O", "atoms_like_it_with_itself": 1, "bond_lengths_ang": {"H": [1.09, 1.1], "N": [1.41], "O": [1.47]}, "height_over_the_clean_face's_outermost_heavy_atom_ang": 2.7, "binding_energy_eV": {"r²SCAN": 292.73, "HSE06": 292.86, "PBEsol": 292.62}, "shifts": [{"from": "free HfCp(NMe2)3's C bonded to 3 H and N", "eV": {"r²SCAN": 1.98, "HSE06": 2.1, "PBEsol": 1.89}, "initial-state_part_in_r²SCAN_eV": 2.65, "final-state_part_in_r²SCAN_eV": -0.67}], "in_r²SCAN": {"bader_charge_without_and_with_the_hole_e": [0.93, -0.25], "species'_gain_of_bader_electrons_with_the_hole": 0.1, "correction_for_the_hole's_images_already_included_eV": 2.28}}, {"line": "O 1s", "atom": "O9", "which_is": "surface O bonded to Si, and to Hf of the species", "atoms_like_it_with_itself": 1, "bond_lengths_ang": {"Si": [1.6], "species Hf": [1.97]}, "height_over_the_clean_face's_outermost_heavy_atom_ang": -0.2, "binding_energy_eV": {"r²SCAN": 536.68, "HSE06": 536.64, "PBEsol": 536.7}, "shifts": [{"from": "the substrate's own line", "eV": {"r²SCAN": -1.3, "HSE06": -1.31, "PBEsol": -1.24}, "initial-state_part_in_r²SCAN_eV": -0.54, "final-state_part_in_r²SCAN_eV": -0.76}], "in_r²SCAN": {"bader_charge_without_and_with_the_hole_e": [-1.47, -0.84], "correction_for_the_hole's_images_already_included_eV": 2.13}}], "agreement_of_the_functionals": {"shifts_whose_sign_they_agree_on": 12, "shifts_whose_sign_they_disagree_on": 0, "their_mean_span": "0.13 eV, or 7% of the shifts' mean size"}, "clean_face's_top_atoms'_binding_energies_in_r²SCAN_eV": ["O bonded to H and Si, 0.3 Å deep: 538.52", "O bonded to 2 Si, 1.3 Å deep: 538.13", "O bonded to 2 Si, 1.9 Å deep: 538.04", "O bonded to 2 Si, 2.9 Å deep: 537.98"], "structure": {"about": "In Å, with z along the outward normal. The atoms with lines are numbered, and the rest of the species and the slab's nearest atoms follow.", "cell_ang": [[12.857, 0.0, 0.0], [-2.052, 12.692, 0.0], [0.0, 0.0, 23.0]], "atoms": ["Hf1 0.00 0.00 0.00", "O2 -2.11 -2.98 -0.65", "N3 0.32 2.05 0.29", "C4 -0.42 2.77 1.32", "O5 -3.24 -2.30 -0.11", "O6 -1.82 -4.08 0.24", "C7 2.22 -0.61 0.93", "C8 -2.76 -1.38 0.93", "O9 0.07 -0.13 -1.96", "C 1.68 -1.78 0.34", "C 1.42 -0.29 2.06", "C 0.40 -1.26 2.16", "C 0.56 -2.19 1.10", "H 2.06 -2.29 -0.54", "H 3.06 -0.04 0.57", "H 1.56 0.56 2.71", "H -0.38 -1.28 2.91", "H -0.06 -3.04 0.90", "C 1.69 2.56 0.19", "H -1.43 2.37 1.42", "H 0.08 2.69 2.30", "H -0.49 3.83 1.07", "H 2.23 2.46 1.15", "H 2.25 2.03 -0.57", "H 1.69 3.63 -0.08", "N -1.97 -0.32 0.42", "C -2.76 0.65 -0.34", "H -3.71 -1.04 1.35", "H -2.04 -4.84 -0.34", "H -2.21 -1.98 1.65", "H -2.10 1.35 -0.88", "H -3.39 1.26 0.31", "H -3.39 0.17 -1.09", "Si -0.09 -0.69 -3.45", "H -0.19 2.89 -1.06", "O -1.84 -6.05 -1.65", "H -4.80 -2.77 -1.04", "H -2.63 3.42 -1.84", "O 3.64 0.21 -1.70", "H 3.54 -0.75 -1.74", "O 3.76 -3.14 -2.08", "H -2.24 -6.92 -1.61", "O -4.14 -1.15 -3.07", "O 0.76 -2.06 -3.60", "O 0.47 0.39 -4.53", "O -0.58 3.58 -1.69", "O -3.55 3.25 -2.10", "O -1.62 -1.07 -3.83", "O -2.94 1.16 -3.66", "O -5.52 -2.93 -1.67", "Si -1.68 -5.38 -3.14", "O 2.47 1.81 -3.49", "H 4.62 -3.20 -1.65", "Si -3.07 -0.41 -4.04", "Si 3.79 0.94 -3.14", "O -0.41 -4.39 -3.06", "O 1.27 5.12 -3.01"]}, "run_times": ["the ground state of a slab in VASP, in PBEsol and then r²SCAN and then HSE06, with its answer to a field (143 atoms): 2,002 s on 16 vCPUs (AMD EPYC).", "a core hole of a slab in VASP, in PBEsol and then r²SCAN and then HSE06, 9 runs (143 atoms): 979 to 1,910 s each on 16 vCPUs (AMD EPYC, Intel Xeon)."]}